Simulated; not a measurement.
{"formula": "NiIrGe2", "space_group": "Pmn2_1", "property": "Mössbauer parameters", "of": {"nucleus": "193Ir"}, "method": {"name": "r²SCAN", "program": "dft", "known_error": "These runs use's own PAW data, which differ from the ground state's."}, "notes": ["Spin–orbit coupling is left out, which can move the gradients at and beside Ir. In our tests it moved some heavy elements' by next to nothing, and Bi's in Bi₂Se₃ by over half."], "values": {"sites": {"Ir": {"isomer_shift_mm_per_s": -0.18, "quadrupole_splitting_mm_per_s": 2.23, "Vzz_1e21_V_per_m2": 14.4, "asymmetry": 0.08, "Vzz_axis": "along a"}}}, "structure": {"cell": {"a": 3.586, "b": 5.337, "c": 6.101}, "sites": [["Ni", "2a", 0, 0.2493, 0], ["Ir", "2a", 0, 0.7464, 0.0992], ["Ge", "2a", 0, 0.0535, 0.3877], ["Ge", "2a", 0, 0.5618, 0.7156]], "relaxed_in": "r²SCAN", "starting_structure": "a calculated one from the Open Quantum Materials Database"}, "ground_state": {"method": "r²SCAN", "program": "dft", "energy_above_hull_meV_per_atom": 0, "magnetic_order": "none"}, "notes_on_the_results": {"notes": ["The parameters are for atoms at rest. Velocities are for the γ ray of 73 keV. The splitting has the sign of eQVzz, for the ground level's tabulated quadrupole moment Q of +751 mb (Stone, IAEA, INDC(NDS)-0833, 2021).", "By Löwdin's projections in the DFT code, Ir's d orbitals hold 8.10 electrons, and dxy + dx²−y² − (dxz + dyz)/2 − dz² is −0.10, with z along the axis of Vzz. These counts move charge from anions to cations, so they compare only between sites with like neighbours, and to about 0.03 electron. A positive imbalance makes Vzz more positive, but uneven p orbitals, which aren't counted, often outweigh it.", "The isomer shift is against Ir metal, from the density at the nucleus by a straight line that is fitted to the measured shifts of 7 sites. So few sites make the known error itself unsure, and five of them are complex ions, which we calculated in salts of our own choice."]}, "run_times": {"this_property": ["r²SCAN single point with electric field gradients (8 atoms, 3,366 k-points): 3.1 min on 4 vCPUs (Intel Xeon).", "r²SCAN single point with electric field gradients on a coarser k-mesh as a check (8 atoms, 1,584 k-points): 1.7 min on 4 vCPUs (Intel Xeon).", "r²SCAN single point (8 atoms, 756 k-points): 59 s on 4 vCPUs (AMD EPYC).", "Together these used 23 vCPU-minutes."]}}